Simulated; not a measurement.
{"formula": "SrNbO3", "space_group": "Pm-3m", "property": "surface energy and work function", "of": {"face": "(2 1 0)", "terminations": ["NbO2, with SrO at 0.90 Å beneath it as cut", "SrO, with NbO2 at 0.90 Å beneath it as cut"]}, "method": {"name": "r²SCAN on a slab", "program": "dft", "known_error": "In our r²SCAN tests, work functions were 0.2 eV too low on average and up to 0.7 (37 faces of 16 crystals), and five elements' mean surface energies within 21% of measurement; compounds' are untested."}, "notes": ["The surface stress is rough: in our test on one face of a metal, it went from 0.8 to 1.9 N/m with the mesh and the thickness.", "The cut breaks 27.4 Sr–O (2.86 Å) and 8.2 Nb–O (2.02 Å) bonds per nm², for the two new faces together.", "The slab's two sides differ, so its energy and stress are their means, and any pair of numbers is in the order of the terminations.", "The slab is bare and stoichiometric. A learned potential (PET-OMat) chose its cut and starting positions, from which r²SCAN relaxed it, with its middle held. A reconstruction may have been missed, and no other thickness was tried.", "The remaining notes are on the crystal's structure and ground state.", "A measured crystal that otherwise matches it is reported with a distortion to a lower symmetry, which the calculated one lacks."], "values": {"mean_surface_energy_J_per_m2": 1.41, "work_function_eV": [3.42, 2.9], "mean_tensile_surface_stress_averaged_over_directions_N_per_m": 0.1, "outer_atoms_move_out_from_slab_middle_A": [{"O": {"least": -0.59, "greatest": -0.22}, "Nb": -0.64}, {"Sr": -0.3, "O": -0.2}]}, "structure": {"cell": {"a": 4.038}, "sites": [["Sr", "1a", 0, 0, 0], ["Nb", "1b", 0.5, 0.5, 0.5], ["O", "3c", 0, 0.5, 0.5]], "relaxed_in": "r²SCAN", "starting_structure": "a calculated one from the Materials Project", "slab": {"atoms": 30, "thickness_A": 10.8, "surface_cell": {"a": 4.04, "b": 9.03, "gamma": 90.0}}}, "ground_state": {"method": "r²SCAN", "program": "dft", "energy_above_hull_meV_per_atom": 4, "magnetic_order": "none"}, "notes_on_the_results": {"notes": ["Another cut of this face gives 1.49 J/m², as the mean of its two sides.", "Another cut of this face gives 1.48 J/m²."]}, "run_times": {"this_property": ["The learned potential PET-OMat, screening and relaxations of candidate slabs, 3 runs (at most 112 atoms): from 79 s (1 face) to 3.0 min (7 faces) on 16 vCPUs (Intel Xeon), summing to 5.6 min.", "r²SCAN relaxation in a fixed cell, 7 runs (cell with vacuum): from 53 s (20 atoms, 81 k-points, 5 steps) to 19 min (60 atoms, 18 k-points, 20 steps) on 16 vCPUs, summing to 62 min.", "r²SCAN single point, 8 runs: from 16 s (10 atoms, 1,666 k-points) to 4.2 min (60 atoms, 42 k-points, cell with vacuum) on 16 vCPUs (AMD EPYC), summing to 11 min.", "r²SCAN single point, 5 runs: from 19 s (5 atoms, 3,332 k-points) to 58 s (5 atoms, 3,024 k-points) on 4 vCPUs (AMD EPYC), summing to 3.8 min.", "Together these used 21 vCPU-hours.", "These runs were for 7 cuts of its faces together."]}}